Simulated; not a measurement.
{"formula": "TiAl2", "space_group": "Cmmm", "property": "lattice thermal conductivity", "of": {"temperature_K": 300}, "method": {"name": "the phonons' Boltzmann equation with three-phonon, four-phonon and isotope scattering but none by electrons, and wave-like tunnelling between branches, on forces from r²SCAN", "program": "The DFT code, phono3py 4.13 and FourPhonon 1.3, with our own scripts for the force constants", "known_error": "In our test on six metals, against the lattice's part in published calculations that have the electrons' scattering, three came within 15% and three were about 2 to 4 times too high, and four carbides and nitrides that we checked for their high values were 4 to 9 times too high."}, "notes": ["The conductivity is a mean over directions, for the perfect lattice as it is at 0 K, whether or not that survives to this temperature.", "The force constants were fitted to the forces in 156 randomly displaced supercells, without the long-range forces of Born charges, which need a gap.", "In r²SCAN the crystal has no gap, or one of under 0.1 eV. Heat that electrons carry, which is most of a good metal's, is left out, and so is their scattering of phonons. In our test, InAs, InSb and black phosphorus, whose calculated gaps are under 0.1 eV, came within 13% of their measured conductivities. Cu, TiC and θ-TaN came within 15% of the lattice's part in published calculations that have that scattering, but W was 4 times as high. Al was about 2 to 3.5 times as high as published even without it.", "The strongest bonds set the cubic forces' share, which says little of a loosely held atom.", "The carriers' medians are weighted by the heat that each mode carries, and that of the free path needn't be the product of the other two. These medians follow whichever modes still carry the heat, so more scattering can raise them.", "Branches are counted from the lowest at each wavevector.", "The phonons' mesh has 1,950 wavevectors, and a listed mode's share of the heat is that of all its equivalent wavevectors together. The modes nearest Γ also stand for the longer waves that the mesh misses, so their shares, and those of the lowest frequencies, depend on the mesh.", "Tunnelling between branches is in the conductivity, and is left out of the shares of the heat and of the medians. Tunnelling isn't calculated again for any figure in grains, with one isotope or without four-phonon scattering.", "The grains' walls are taken to scatter every phonon.", "The heat capacity and the diffusivity too are the vibrations' alone.", "The supercells' electrons are smeared by 0.2 eV, which weakens any anomaly that comes from the Fermi surface.", "Wavevectors q are in the reciprocal axes of the conventional cell."], "structure": {"cell": {"a": 3.915, "b": 12.065, "c": 3.992}, "sites": [["Ti", "4i", 0, 0.3436, 0], ["Al", "2a", 0, 0, 0], ["Al", "2c", 0.5, 0, 0.5], ["Al", "4j", 0, 0.1725, 0.5]], "relaxed_in": "r²SCAN", "starting_structure": "a measured one from the Crystallography Open Database"}, "values": {"conductivity_W_per_m_K": 26, "conductivity_by_axis_W_per_m_K": {"a": 28, "b": 23, "c": 28}, "isotopically_pure_conductivity_W_per_m_K": 29, "conductivity_in_100_nm_grains_W_per_m_K": 19, "lattice_thermal_diffusivity_mm2_per_s": 12, "isochoric_heat_capacity_MJ_per_m3_K": 2.3, "heat_carriers": {"median_free_path_nm": 28, "median_speed_km_per_s": 3.6, "median_lifetime_ps": 9.3, "percent_of_heat_capacity_that_carries_half_the_heat": 6.9}, "frequency_below_which_heat_is_carried_cm-1": {"50%": 176, "90%": 275}, "percent_of_heat_by_frequency_cm-1": {"0 to 50": 9, "50 to 100": 12, "100 to 150": 17, "150 to 200": 25, "200 to 250": 21, "250 to 300": 11, "over 300": 5}, "percent_of_heat_by_branch": {"1": 17, "2": 15, "3": 26, "4": 9, "5": 8, "6": 4, "7 to 18": 22}, "modes_that_carry_the_most_heat": [{"branch": 3, "at": "q = (0, 1/5, 0)", "equivalent_wavevectors": 2, "frequency_cm-1": 43, "speed_km_per_s": 7.7, "lifetime_ps": 77, "percent_of_heat": 1.4}, {"branch": 3, "at": "q = (1/15, 0, 0)", "equivalent_wavevectors": 2, "frequency_cm-1": 44, "speed_km_per_s": 7.6, "lifetime_ps": 70, "percent_of_heat": 1.3}, {"branch": 3, "at": "q = (0, 0, 1/13)", "equivalent_wavevectors": 2, "frequency_cm-1": 48, "speed_km_per_s": 7.4, "lifetime_ps": 61, "percent_of_heat": 1.2}, {"branch": 3, "at": "q = (1/15, 1/5, 0)", "equivalent_wavevectors": 4, "frequency_cm-1": 63, "speed_km_per_s": 7.8, "lifetime_ps": 25, "percent_of_heat": 0.8}, {"branch": 3, "at": "q = (1/15, 1/5, 1/13)", "equivalent_wavevectors": 8, "frequency_cm-1": 85, "speed_km_per_s": 8.1, "lifetime_ps": 11, "percent_of_heat": 0.7}, {"branch": 3, "at": "q = (0, 1/5, 1/13)", "equivalent_wavevectors": 4, "frequency_cm-1": 70, "speed_km_per_s": 8.1, "lifetime_ps": 17, "percent_of_heat": 0.6}, {"branch": 1, "at": "q = (1/15, 1/5, 0)", "equivalent_wavevectors": 4, "frequency_cm-1": 36, "speed_km_per_s": 4.5, "lifetime_ps": 56, "percent_of_heat": 0.6}, {"branch": 3, "at": "q = (1/15, 0, 1/13)", "equivalent_wavevectors": 4, "frequency_cm-1": 70, "speed_km_per_s": 8.1, "lifetime_ps": 16, "percent_of_heat": 0.6}], "heat_capacity_weighted_anharmonic_linewidth_percent_of_frequency": 0.34, "cubic_forces_at_classical_thermal_displacements_percent_of_harmonic": 12, "four_phonon_percent_of_heat_carrying_phonons_scattering": 9, "tunnelling_percent_of_conductivity": 1}, "ground_state": {"method": "r²SCAN", "program": "dft", "energy_above_hull_meV_per_atom": 0, "magnetic_order": "none"}, "notes_on_the_results": {"notes": ["The conductivity would be 14% higher without four-phonon scattering, and 4% lower in the relaxation-time approximation.", "Our own correction for the longest sound waves, which phono3py's mesh samples poorly, gives 5% of the conductivity.", "A separate calculation of its harmonic spectrum, by frozen waves, found no imaginary mode at its own wavevectors."]}, "run_times": {"this_property": ["Drawing of randomly displaced supercells: 1 s on 4 vCPUs (AMD EPYC).", "r²SCAN single point, 126 runs: from 5 s (24 atoms, 36 k-points) to 41 s (30 atoms, 108 k-points) on 16 vCPUs, summing to 30 min.", "r²SCAN single point, 34 runs (18 atoms): from 21 s to 67 s (both of those: 60 k-points) on 4 vCPUs (Intel Xeon), summing to 21 min.", "phono3py and FourPhonon, phonon Boltzmann transport with three-phonon scattering and randomly sampled four-phonon processes, after a fit of force constants to given forces (6 atoms, 1,950 three-phonon q-points): 4.1 min on 16 vCPUs (Intel Xeon).", "Together these used 11 vCPU-hours."]}}